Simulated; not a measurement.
{"material": "amorphous SiO₂/largely crystalline HfO₂ with an oxide layer of 50% Be and 50% Ho, at 10.9×10¹⁴ cations/cm²", "family": "thinner and thicker dipole layers between amorphous silica and largely crystalline hafnia", "design": {"dopant": "Ho", "codopant": "Be", "share": 50, "cations": 12}, "added_cations_1e14_per_cm2": {"Be": 5.44, "Ho": 5.44}, "method": "Learned potentials made this structure. NEP89 quenched the two films, and PET-MAD relaxed them, and then, with every mass set to 25 u, melted the middle of the stack at 5000 K, held it at 3200 K for 4.5 ps, cooled it to 1400 K in 9 ps and then to 100 K, and relaxed it. r²SCAN in our DFT code at 500 eV (PAW, Γ point, dipole correction) then relaxed it for up to 12 steps, towards 0.12 eV/Å. Atoms tagged 0 stayed where the potentials put them, and those tagged 2 moved as one body. The undoped stacks' and crystalline oxides' values were calculated beforehand in our DFT code, with the same PAW files. A threshold shift is the vacuum step of a blank, which is the same stack with a layer of HfO₂, less this stack's. The learned potential is poor for open 4f shells, so it melted Y in place of Ho, and only the DFT relaxation tells the two apart. There Ho is trivalent, with its 4f electrons held in the core, so their levels are left out of the gap. The blank's layer has as many cations as this one. What HSE06 adds to the blank is taken from a blank with eight. No cell was tested for whether bonds still join the silica to the hafnia.", "check_against_measurements": "At this dose the method failed its check. With La, Al and Y, mean shifts from the blank were 0.37 V off, where predicting no shift gives 0.29, though the three came out in the measured order. From the stack with no layer, which wasn't the check's zero, they were 0.20 V off. The measured values were interpolated or scaled from other doses, and the other elements and quantities are unchecked at this one. No measured shift was compared for Be. No measured shift was compared for Ho.", "limits": "There is no silicon channel, gate metal or fixed charge, and the layer was put at the interface by hand. The potentials have no explicit long-range electrostatics. PET-MAD's energies favour large dipoles more than r²SCAN's do, so it probably exaggerates differences between layers. The slab's free faces can set its gap. The melt's height is fixed by an assumed volume for each oxide, which the added thickness mostly repeats.", "note": "This is one small glass. Its step scatters from glass to glass by 0.6 to 1.2 V, depending on the layer, so only the mean of many is a prediction. A state's shares are as our DFT code divides it among the atoms, and another division would give other shares.", "caution": "Some of these results are doubtful; see the notes after them.", "zero_of_the_shifts": "The blank only adds HfO₂ to HfO₂, which should shift nothing, yet its vacuum step lies 0.41 ± 0.05 V from that of the stack with no layer, for an unknown cause. So the zero of these shifts is unsure by about that much, and those from the blank were mostly more negative than the measured ones. This layer's mean shift is negative from the blank and positive from the stack with no layer, so the calculation doesn't show which way it moves a threshold.", "threshold_shift_of_all_cells_V": {"mean": -0.375, "standard_error": 0.075, "cells": 128, "mean_from_the_stack_with_no_layer": 0.035}, "r2SCAN": {"vacuum_step_hafnia_less_silica_eV": -2.001, "slab_gap_eV": 3.611, "highest_filled_state_shares": {"O": 0.94, "Si": 0.02, "Hf": 0.0, "Be": 0.02, "Ho": 0.01}, "lowest_empty_state_shares": {"O": 0.39, "Si": 0.0, "Hf": 0.61, "Be": 0.0, "Ho": 0.0}, "threshold_shift_V": 0.393, "largest_force_left_eV_per_angstrom": 0.119, "dopants": {"Be": {"effective_coordination_number": 3.19, "oxygen_bond_angstrom": 1.574, "share_of_its_oxygens_on_Si": 0.29, "share_of_its_oxygens_on_Hf": 0.71}, "Ho": {"effective_coordination_number": 5.11, "oxygen_bond_angstrom": 2.254, "share_of_its_oxygens_on_Si": 0.4, "share_of_its_oxygens_on_Hf": 0.56}}, "Si_O_Si_bridges": 41, "oxygens_on_one_Si": 14, "O_O_bonds": 0}, "structure_from_the_learned_potentials": {"cell_angstrom": [10.5, 10.5, 30.0], "elements": "O Si O O O O Si O O O Si O O O Si O O Si O Si O Si O O O Si O Si Si O Si Si O O O O Si O O O O O Si O O O O O Si Si Si Si O O O O O O O O Si O O Si Si Si O O Si O Si O Hf O O O Hf Hf Hf O O O Hf Hf O O O Hf Hf O O Hf O O O O Hf O O Hf Hf Hf O O O O O O Hf O Hf O O O O O Hf O Hf Hf O Hf O Hf O O O O O O Hf O Hf O O O O O Hf Hf O O O O Be O Be O O Ho O O O O Ho Be Ho O O O O Be O Be Ho Ho O O O Be Ho", "tags": "101011110110010110111010100010111101110000100001001010100100000101101100222222211122122112121111122112221122211121212121212121212211221212111211111111111111111111111111111", "positions_angstrom": [[8.348, 10.049, 13.786], [9.276, 6.598, 9.064], [1.806, 9.516, 11.324], [2.996, 5.014, 5.347], [8.001, 3.436, 10.24], [9.7, 9.516, 11.507], [7.017, 3.403, 15.849], [6.443, 1.985, 16.412], [1.563, 6.036, 7.078], [8.52, 6.096, 10.413], [0.514, 2.401, 12.736], [9.256, 2.443, 7.632], [2.486, 1.594, 9.072], [8.112, 1.033, 11.483], [8.118, 1.306, 7.521], [0.517, 0.76, 13.065], [4.376, 8.881, 11.543], [5.619, 5.34, 8.618], [3.614, 0.85, 11.389], [3.295, 9.883, 10.789], [9.348, 3.966, 19.064], [3.418, 9.474, 7.601], [9.002, 5.265, 14.264], [8.483, 7.932, 8.546], [5.608, 0.366, 12.946], [4.455, 5.193, 6.05], [5.246, 6.572, 5.688], [1.819, 4.564, 6.415], [8.312, 10.053, 12.147], [4.248, 5.209, 7.708], [4.835, 1.6, 12.134], [1.825, 2.934, 9.888], [3.185, 5.042, 15.653], [1.018, 2.432, 11.205], [0.328, 7.123, 9.011], [5.079, 5.774, 13.94], [0.569, 9.742, 12.365], [2.982, 3.951, 10.337], [0.644, 3.569, 8.919], [4.739, 2.2, 7.764], [10.146, 8.079, 6.637], [4.772, 8.794, 7.026], [8.39, 4.054, 13.421], [6.522, 4.073, 8.099], [7.016, 1.912, 6.487], [3.622, 9.763, 9.204], [6.17, 6.789, 8.146], [5.837, 2.164, 10.973], [5.922, 2.996, 7.008], [5.887, 7.631, 6.773], [7.343, 1.949, 10.407], [8.675, 8.676, 7.12], [1.409, 2.955, 13.936], [8.685, 10.321, 7.169], [9.533, 3.107, 12.782], [0.257, 4.085, 6.312], [2.465, 3.141, 6.936], [7.367, 4.737, 12.339], [2.119, 8.528, 7.454], [7.323, 1.287, 8.935], [10.026, 3.853, 7.765], [3.101, 0.407, 6.868], [5.366, 3.873, 5.748], [5.647, 9.26, 12.464], [0.922, 7.451, 7.517], [7.502, 4.886, 10.759], [5.664, 8.493, 13.877], [9.201, 5.213, 8.165], [2.454, 6.163, 14.57], [5.905, 5.257, 10.252], [3.167, 1.871, 7.616], [7.318, 8.254, 6.283], [9.742, 2.394, 23.123], [8.387, 9.398, 24.584], [3.136, 5.894, 24.593], [8.386, 5.893, 24.585], [9.754, 5.893, 23.116], [7.085, 4.141, 24.222], [9.754, 9.395, 23.115], [9.869, 7.789, 19.133], [4.149, 0.365, 18.837], [6.991, 9.368, 20.624], [1.84, 7.644, 24.223], [7.091, 7.644, 24.215], [0.797, 5.404, 17.361], [8.328, 0.658, 22.633], [5.937, 2.396, 24.651], [0.095, 2.267, 18.919], [8.176, 7.671, 20.52], [3.078, 4.136, 22.642], [9.279, 7.804, 16.29], [1.832, 0.646, 24.23], [9.432, 2.354, 20.978], [4.273, 9.366, 20.988], [5.438, 9.264, 16.925], [7.208, 7.833, 18.597], [5.642, 9.375, 18.932], [0.684, 2.394, 24.653], [5.607, 4.142, 22.838], [2.406, 4.031, 17.347], [3.022, 4.315, 20.544], [4.502, 5.894, 23.121], [0.358, 4.142, 22.84], [5.946, 5.899, 24.643], [8.433, 3.875, 16.52], [0.97, 6.463, 15.07], [3.09, 7.646, 22.639], [5.606, 0.648, 22.839], [4.49, 2.395, 23.13], [1.779, 6.171, 20.26], [3.027, 0.526, 20.49], [9.513, 5.874, 20.997], [5.947, 9.393, 24.645], [6.835, 0.532, 18.641], [5.617, 7.646, 22.827], [9.224, 0.803, 18.768], [7.085, 0.647, 24.222], [3.869, 2.437, 20.826], [4.501, 9.396, 23.123], [9.829, 5.846, 15.936], [3.128, 2.397, 24.611], [3.097, 7.683, 20.51], [8.329, 4.135, 22.634], [0.065, 5.706, 19.24], [0.695, 5.898, 24.647], [1.435, 3.89, 19.378], [3.136, 9.397, 24.595], [6.839, 2.297, 20.669], [0.358, 0.648, 22.84], [3.077, 0.658, 22.644], [7.921, 3.97, 20.586], [3.967, 4.409, 18.72], [1.833, 4.141, 24.23], [8.378, 2.396, 24.602], [8.342, 10.397, 16.352], [0.369, 7.645, 22.83], [7.027, 5.939, 20.573], [8.342, 7.646, 22.629], [8.044, 0.692, 20.508], [9.864, 9.483, 15.283], [9.568, 9.421, 20.986], [0.694, 9.391, 24.646], [0.941, 2.589, 17.119], [1.353, 1.221, 19.913], [8.126, 0.473, 17.715], [2.531, 5.719, 13.052], [8.64, 7.535, 17.802], [8.766, 5.96, 17.844], [1.714, 9.089, 20.111], [2.171, 1.513, 15.35], [3.876, 0.158, 15.21], [7.046, 9.126, 11.664], [4.282, 5.888, 20.961], [3.408, 7.502, 14.908], [3.258, 9.122, 16.388], [4.771, 4.984, 15.204], [5.28, 2.324, 18.288], [3.538, 2.502, 16.877], [0.451, 8.843, 13.686], [6.861, 4.067, 18.711], [1.097, 10.132, 16.095], [8.248, 4.437, 17.941], [4.244, 7.726, 18.837], [0.17, 8.923, 19.999], [6.259, 10.489, 15.274], [5.709, 5.944, 18.863], [5.846, 4.501, 16.18], [4.368, 2.791, 13.064], [7.364, 3.13, 14.289], [4.809, 7.242, 14.191], [4.082, 4.692, 12.072]]}, "structure_after_r2SCAN": {"cell_angstrom": [10.5, 10.5, 30.0], "elements": "O Si O O O O Si O O O Si O O O Si O O Si O Si O Si O O O Si O Si Si O Si Si O O O O Si O O O O O Si O O O O O Si Si Si Si O O O O O O O O Si O O Si Si Si O O Si O Si O Hf O O O Hf Hf Hf O O O Hf Hf O O O Hf Hf O O Hf O O O O Hf O O Hf Hf Hf O O O O O O Hf O Hf O O O O O Hf O Hf Hf O Hf O Hf O O O O O O Hf O Hf O O O O O Hf Hf O O O O Be O Be O O Ho O O O O Ho Be Ho O O O O Be O Be Ho Ho O O O Be Ho", "tags": "101011110110010110111010100010111101110000100001001010100100000101101100222222211122122112121111122112221122211121212121212121212211221212111211111111111111111111111111111", "positions_angstrom": [[8.406, 9.955, 13.67], [9.276, 6.598, 9.064], [1.852, 9.429, 11.275], [2.996, 5.014, 5.347], [8.011, 3.435, 10.213], [9.739, 9.532, 11.356], [7.083, 3.246, 15.746], [6.518, 1.818, 16.293], [1.563, 6.036, 7.078], [8.521, 6.102, 10.412], [0.558, 2.305, 12.702], [9.256, 2.443, 7.632], [2.486, 1.594, 9.072], [8.127, 1.03, 11.451], [8.118, 1.306, 7.521], [0.569, 0.654, 13.011], [4.428, 8.818, 11.491], [5.619, 5.34, 8.618], [3.645, 0.79, 11.406], [3.334, 9.832, 10.783], [9.475, 3.746, 18.901], [3.418, 9.474, 7.601], [9.104, 5.147, 14.175], [8.483, 7.932, 8.546], [5.682, 0.294, 12.888], [4.455, 5.193, 6.05], [5.246, 6.572, 5.688], [1.819, 4.564, 6.415], [8.354, 10.026, 12.038], [4.248, 5.209, 7.708], [4.874, 1.541, 12.136], [1.831, 2.924, 9.874], [3.284, 4.936, 15.556], [1.052, 2.373, 11.178], [0.328, 7.123, 9.011], [5.178, 5.675, 13.858], [0.586, 9.661, 12.261], [2.994, 3.929, 10.329], [0.644, 3.569, 8.919], [4.739, 2.2, 7.764], [10.146, 8.079, 6.637], [4.772, 8.794, 7.026], [8.44, 3.954, 13.346], [6.522, 4.073, 8.099], [7.016, 1.912, 6.487], [3.622, 9.763, 9.204], [6.17, 6.789, 8.146], [5.844, 2.169, 10.975], [5.922, 2.996, 7.008], [5.887, 7.631, 6.773], [7.348, 1.956, 10.396], [8.675, 8.676, 7.12], [1.455, 2.842, 13.904], [8.685, 10.321, 7.169], [9.577, 2.996, 12.731], [0.257, 4.085, 6.312], [2.465, 3.141, 6.936], [7.415, 4.699, 12.314], [2.119, 8.528, 7.454], [7.323, 1.287, 8.935], [10.026, 3.853, 7.765], [3.101, 0.407, 6.868], [5.366, 3.873, 5.748], [5.722, 9.195, 12.372], [0.922, 7.451, 7.517], [7.515, 4.88, 10.742], [5.774, 8.396, 13.767], [9.201, 5.213, 8.165], [2.559, 6.08, 14.494], [5.915, 5.249, 10.252], [3.167, 1.871, 7.616], [7.318, 8.254, 6.283], [9.856, 2.169, 22.962], [8.501, 9.173, 24.423], [3.251, 5.669, 24.433], [8.501, 5.669, 24.424], [9.869, 5.668, 22.956], [7.2, 3.916, 24.062], [9.869, 9.17, 22.954], [10.008, 7.577, 18.991], [4.252, 0.15, 18.664], [7.127, 9.152, 20.468], [1.954, 7.419, 24.063], [7.206, 7.42, 24.054], [0.919, 5.186, 17.22], [8.443, 0.433, 22.473], [6.051, 2.171, 24.491], [0.224, 2.049, 18.749], [8.302, 7.463, 20.356], [3.193, 3.912, 22.482], [9.361, 7.649, 16.175], [1.946, 0.421, 24.07], [9.569, 2.134, 20.821], [4.401, 9.149, 20.833], [5.546, 9.086, 16.777], [7.324, 7.619, 18.436], [5.765, 9.164, 18.761], [0.799, 2.169, 24.492], [5.722, 3.917, 22.678], [2.541, 3.844, 17.2], [3.153, 4.098, 20.379], [4.617, 5.67, 22.96], [0.473, 3.917, 22.68], [6.061, 5.674, 24.482], [8.523, 3.677, 16.384], [1.088, 6.417, 15.013], [3.205, 7.421, 22.478], [5.721, 0.423, 22.678], [4.604, 2.171, 22.969], [1.93, 5.951, 20.077], [3.149, 0.306, 20.324], [9.645, 5.638, 20.844], [6.062, 9.168, 24.484], [6.932, 0.352, 18.503], [5.732, 7.421, 22.666], [9.331, 0.608, 18.601], [7.2, 0.422, 24.061], [3.993, 2.21, 20.658], [4.616, 9.171, 22.962], [9.952, 5.71, 15.822], [3.242, 2.172, 24.451], [3.238, 7.464, 20.346], [8.444, 3.91, 22.474], [0.192, 5.484, 19.09], [0.81, 5.673, 24.487], [1.548, 3.666, 19.247], [3.25, 9.172, 24.434], [6.974, 2.085, 20.548], [0.473, 0.424, 22.679], [3.192, 0.433, 22.483], [8.053, 3.754, 20.426], [4.1, 4.197, 18.574], [1.948, 3.916, 24.069], [8.493, 2.171, 24.442], [8.415, 10.245, 16.211], [0.483, 7.42, 22.67], [7.162, 5.734, 20.409], [8.456, 7.422, 22.469], [8.166, 0.485, 20.351], [9.931, 9.33, 15.156], [9.71, 9.206, 20.834], [0.809, 9.167, 24.485], [1.074, 2.387, 16.969], [1.478, 0.979, 19.722], [8.211, 0.306, 17.575], [2.617, 5.634, 12.977], [8.734, 7.33, 17.651], [8.895, 5.761, 17.723], [1.847, 8.859, 19.942], [2.251, 1.34, 15.225], [3.98, 0.017, 15.112], [7.097, 9.098, 11.531], [4.424, 5.668, 20.799], [3.531, 7.405, 14.827], [3.352, 9.001, 16.29], [4.867, 4.865, 15.108], [5.363, 2.121, 18.147], [3.654, 2.313, 16.722], [0.428, 8.684, 13.518], [6.986, 3.846, 18.573], [1.191, 9.956, 15.932], [8.373, 4.234, 17.802], [4.389, 7.503, 18.686], [0.303, 8.715, 19.835], [6.35, 10.328, 15.159], [5.838, 5.718, 18.716], [5.926, 4.358, 16.096], [4.391, 2.721, 13.076], [7.394, 3.02, 14.174], [4.926, 7.146, 14.101], [4.157, 4.594, 12.026]]}, "notes_on_the_results": {"known_limit": "Where our DFT code holds a lanthanide's 4f shell in the core, it uses pslibrary's PAW files with an added f projector. That projector was set by agreement with VASP, so a repeat in VASP isn't wholly independent. "}, "run_times": ["melt and quench of 2 cells with the learned potential PET-MAD, 64 runs (171 atoms): 2,297 to 5,352 s each on 4 vCPUs (AMD EPYC, Intel Xeon).", "r²SCAN relaxation in our DFT code, 128 runs (171 atoms): 134 to 730 s each on 16 vCPUs (AMD EPYC, Intel Xeon).", "HSE06 single point in our DFT code, 4 runs (171 atoms): 404 to 484 s each on 16 vCPUs (AMD EPYC)."]}